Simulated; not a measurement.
{"formula": "Sr4CaMg", "space_group": "C2/c", "property": "Bader charges", "method": {"name": "r²SCAN, with Bader's analysis of the density", "program": "our DFT code", "known_error": "In our tests on over 100 crystals, our DFT code's and VASP's mean charges of an element differed by 0.01 e in the median, and by about 0.3 e at most, in perchlorates, where our DFT code's match a calculation with all the electrons."}, "notes": ["Sites are numbered by element in the order of the structure's list, and are given only where an element's atoms differ by 0.05 e or more.", "A Bader charge is not an oxidation state: in a salt it's usually smaller, and in an alloy it also counts how the atoms share the space.", "Our own script averages the atoms' charges, and gives any maximum of the density on a bond between two like atoms of a non-metal or metalloid to those atoms."], "caution": "Some of these results are doubtful; see the notes after them.", "structure": {"cell": {"a": 10.934, "b": 16.41, "c": 7.084, "beta": 108.93}, "sites": [["Sr", "8f", 0.1098, 0.1787, 0.0585], ["Sr", "8f", 0.2168, 0.4122, 0.3623], ["Ca", "4e", 0, 0.6105, 0.25], ["Mg", "4e", 0, 1, 0.25]], "relaxed_in": "r²SCAN", "starting_structure": "a calculated one from the Alexandria database"}, "values": {"mean_charges_e": null}, "ground_state": {"method": "r²SCAN", "program": "our DFT code", "energy_above_hull_meV_per_atom": 79, "magnetic_order": "ferromagnetic", "kind_of_order_is_decided_in_this_method": false}, "notes_on_the_results": {"notes": ["A run for this analysis departs from the ground state's: a moment differs by 0.42 μB. So one of the two isn't converged, or they are in different states. For that reason its figures, which follow, don't count as the crystal's values.", "Bader charges, in e, as each element's mean: Sr +0.78, Ca −1.40 and Mg −1.72.", "Where an element's atoms differ, their charges by site are: Sr1 +0.70 and Sr2 +0.86.", "The atoms' regions have mean volumes, in Å³, of: Sr 39.0, Ca 83.3 and Mg 61.3.", "The remaining notes are on the crystal's structure and ground state.", "Another structure of this formula, one from Alexandria in space group P4/mmm, lies 44 meV per atom below the crystal.", "The magnetic order is undecided, since no order with opposed spins was tried. DFT often gives a metal weak moments that the real one lacks, so this one's may not be real."]}, "run_times": {"this_property": ["Our DFT code, r²SCAN single point with Bader charges (12 atoms, 175 k-points, spin-polarised): 25 min on 16 vCPUs (Intel Xeon)."]}}